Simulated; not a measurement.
{"property": "capture of carriers at a defect's level", "host": "4H-SiC", "formula": "SiC", "space_group": "P6_3mc", "defect": "an interstitial H next to an interstitial O", "symbol": "H_i–O_i", "level": "(0/-1)", "method": "Every value is calculated by DFT, and not measured, in our plane-wave PAW DFT code. Each is under its method's name: the screened hybrid HSE06; DD-r²SCAN, which is r²SCAN with a share of 1/ε∞ = 0.151 of unscreened exact exchange; the middle-range hybrid HISS; or plain r²SCAN, whose gap is too narrow. The cell has 160 sites, on r²SCAN's lattice, with a shifted 2×2×2 k-mesh and smooth cutoffs centred on 510 eV (HSE06 and HISS) and 540 eV (DD-r²SCAN and r²SCAN). Each charge's start came from a search of many sites, shapes and spins in r²SCAN and HSE06, on an earlier build. HSE06 relaxed those starts. To find two states that a downhill path joins, one charge's structure is then given the other charge and relaxed. Each method relaxed both states at those spins, and followed each along the line through the minima, with closed shells kept unpolarised. Lower electronic states were searched for at both minima's structures, and not at the other points. The points take a looser SCF tolerance than the default, which moved a test's energy by under 0.2 meV. Where the carrier leaves its orbital on the defect, the difference of the two curves is extended as a straight line. Levels have Kumagai and Oba's correction (Phys. Rev. B 89, 195205), and count from that method's own band edges. The ions beyond the cell are added, as a second vibration that a point charge displaces, to the relaxation energies, Huang–Rhys factors, light, barriers and cross-sections. Cross-sections follow Alkauskas, Yan and Van de Walle (Phys. Rev. B 90, 075202), on each method's anharmonic curves. All take HSE06's electron–phonon coupling with the bands within 26 meV of the edge, uncorrected for the cell's charge, and a point charge's Sommerfeld factor at HSE06's harmonic mean mass. That analysis is by our own code. There is no spin–orbit coupling, dispersion term, vibrational entropy or narrowing of the gap by vibrations.", "lab_check": {"result": "This kind missed most of the marks that were set before it was compared with measurements. Only its levels passed. The figures are HSE06's, mostly for Si, Ge and GaN, and no gate oxide or silicon nitride was checked.", "levels": "Passed in HSE06 and DD-r²SCAN, and missed in the other two. 55 of 57 were found, and missed by 0.13 eV on average (10% of the gap), and by up to 0.67. DD-r²SCAN's missed by 0.13, HISS's by 0.18 and r²SCAN's by 0.28. Differences within a host missed by 0.14 eV, which is 90% of their mean size, though those over 0.2 eV had the right sign in 93% of pairs. The only three in oxides (Ga₂O₃ and ZnO) were all about 0.4 eV too shallow (34 to 71% of their depth). HSE06's gaps of GaN and AlN are 8% too narrow, and the other hybrids' 5 to 16% too wide. Oxides' gaps may be further off.", "relaxation_energies": "Missed. 20 were too large by 0.17 eV on average (53% of the measured mean), as an offset and not a factor, and the other hybrids' were larger still. In GaN about 0.07 eV of that comes from how the measured ones are defined. Changes within a host were good to 28%, and those over 0.1 eV had the right sign in 96% of pairs. Ten phonon energies were 37% too low, largely as they leave out the ions beyond the cell.", "light": "Missed. All 16 energies were too low, by 0.45 eV on average (17%; DD-r²SCAN's missed by 12% and HISS's by 11%) and by up to 1.3 in ZnO, though changes over 0.2 eV within a host all had the right sign. Ten widths in GaN were within 11% on average, but their order was unreliable.", "cross_sections": "Missed badly. 30 of 44 got a value. The 16 that release under three times their relaxation energy were off by a median factor of 10, and by up to 10⁵. The other 14 were off by a median factor of about 6,000, and by up to 10¹⁰ or more, nearly all too low, as were all 7 at attractive centres.", "barriers": "Missed. The cross-sections' own had a value for only 11, which missed by 0.02 eV on average, or as much as their size. Of the 16 classical barriers on the curves, 8 were under 0.1 eV, and the rest were 0.12 to 2.3 eV. So a high barrier or a small cross-section here doesn't show that the real capture is slow."}, "known_error": "A random sample, of 69 levels of 25 defects, was repeated in HSE06 in a cell about twice as large, at one k-point. In gaps over 2 eV the levels moved by 0.3% of the gap on average, the relaxation energies by 1.5% of their mean and the barriers by 5% of theirs. In narrower gaps those were 1.3%, 7% and 27%, the last mostly in a few cases. Cross-sections typically moved under twofold, but at worst by over 10⁵ (in Ge). By the later, fuller set of those repeats, about one in nine distances between the minima, and one in seven Huang–Rhys factors, moved by 10% or more. Searching 26 crossings in all coordinates changed their barriers by about 20% of their mean, and lowered 5 by over 0.1 eV. In a small cell, VASP's HSE06 repeated 172 sums of the two relaxation energies to 0.3% of their mean in the wider gaps, and to 0.5% in the narrower. In one more it ended in another electronic state, and was 55% higher. A barrier that rests on an extended curve is rough. Searching 61 defects again, with three times the random moves, found a lower state at 7 of their 183 stable charges (4%).", "definitions": "Q is the mass-weighted distance along the straight line from the higher charge's minimum (x = 0) to the lower's (x = 1). A charge's relaxation energy is its energy at the other's structure above its own minimum. Its phonon energy is from the cell's curvature along Q about that minimum, and its Huang–Rhys factor counts the phonons in its relaxation. A barrier on the curves is the least classical energy at which the two states meet, with the carrier at its band's edge. Tunnelling or a crossing off the line can make a real activation energy far lower, and a repulsive centre's field adds to it. Marcus's is (released − λ)²/4λ, for the mean relaxation energy λ, where the two are within twofold. A capture is inverted if it releases more than the final charge's relaxation energy. Light's energies are vertical ones, between the level and that band's edge. They're given where they lie in the gap and both charges keep the carrier on the defect, and don't show that it glows. A width is at half height, for a Gaussian. It takes one vibration along the line for all those in the cell, and so is narrower than they would give wherever soft and stiff ones both take part. A cross-section is for direct capture by many phonons alone, into one final structure, and is the coefficient over √(3kT/m), with the density-of-states mass. It leaves out capture through excited or hydrogen-like states, other vibrations, Auger capture and light, so a real one can be far larger. The carrier is taken to be in its band, though many oxides trap holes by themselves. A host's atom between the sites, with an empty site beside it, has sometimes just swung aside by about 1 Å, with its bonds whole. A small v is a vacancy.", "notes_with_values_in_HSE06_unless_they_name_another_method": ["Some of these results are doubtful; see the notes after them."], "band_gap_eV": {"HSE06": 3.14, "DD-r²SCAN": 3.5, "HISS": 3.68, "r²SCAN": 2.61}, "level_above_valence_band_eV": {"HSE06": 0.72, "DD-r²SCAN": 0.82, "HISS": 0.91, "r²SCAN": 0.38}, "distance_between_the_minima_u½Å": {"HSE06": 0.78, "DD-r²SCAN": 0.8, "HISS": 0.83, "r²SCAN": 0.74}, "longest_move_of_an_atom_Å": {"HSE06": 0.25, "DD-r²SCAN": 0.25, "HISS": 0.28, "r²SCAN": 0.21}, "part_of_each_relaxation_energy_from_ions_beyond_the_cell_eV": 0.09, "states": [{"charge": 0, "net_spin_μB": 1, "structure_in_HSE06": "One O lies between the sites, with 1 C at 1.40 Å and 1 Si at 1.61 Å. One H lies between the sites, with 1 Si at 1.65 Å and 2 C at 2.00 Å. Those two atoms are 3.15 Å apart. Of the host's other atoms, these have drawn apart: Si–C from 1.89 to 2.80 Å.", "relaxation_is_a_rough_one_from_an_extended_curve_in": "r²SCAN", "relaxation_energy_eV": {"HSE06": 0.5, "DD-r²SCAN": 0.5, "HISS": 0.61, "r²SCAN": 0.38}, "phonon_energy_meV": {"HSE06": 78, "DD-r²SCAN": 75, "HISS": 82, "r²SCAN": 69}, "Huang_Rhys_factor": {"HSE06": 6.1, "DD-r²SCAN": 6.1, "HISS": 7.1, "r²SCAN": 5.0}}, {"charge": -1, "net_spin_μB": 0, "structure_in_HSE06": "One O lies between the sites, with 1 C at 1.39 Å and 1 Si at 1.63 Å. One H lies between the sites, with 3 Si at 1.52 to 1.83 Å. Those two atoms are 3.11 Å apart. Of the host's other atoms, these have drawn apart: Si–C from 1.89 to 2.85 Å.", "relaxation_energy_eV": {"HSE06": 0.7, "DD-r²SCAN": 0.7, "HISS": 0.85, "r²SCAN": 0.55}, "phonon_energy_meV": {"HSE06": 93, "DD-r²SCAN": 90, "HISS": 96, "r²SCAN": 85}, "Huang_Rhys_factor": {"HSE06": 7.3, "DD-r²SCAN": 7.6, "HISS": 8.6, "r²SCAN": 6.1}}], "electron_capture": {"reaction": "H_i–O_i(0) + e⁻ → H_i–O_i(-1)", "centre": "neutral", "energy_released_eV": {"HSE06": 2.42, "DD-r²SCAN": 2.68, "HISS": 2.77, "r²SCAN": 2.22}, "Marcus's_barrier_eV": {"HSE06": 1.37, "DD-r²SCAN": 1.8, "HISS": 1.43, "r²SCAN": 1.67}, "emitted_light_eV": {"HSE06": 1.72, "DD-r²SCAN": 1.98, "HISS": 1.92, "r²SCAN": 1.68}, "its_width_at_0_K_eV": {"HSE06": 0.64, "DD-r²SCAN": 0.64, "HISS": 0.71, "r²SCAN": 0.56}, "absorbed_light_that_frees_the_carrier_eV": {"HSE06": 2.92, "DD-r²SCAN": 3.18, "HISS": 3.38}, "doubts_on_the_cross_section": "In HSE06 the capture releases over three times its relaxation energy, where one vibration gives far too little, and other routes usually take over.", "direct_multiphonon_cross_section_at_300_K_cm²": {"HSE06": 6.9e-21, "DD-r²SCAN": 4.2e-22, "HISS": 4e-21, "r²SCAN": 2e-21}, "its_range_among_the_hybrids_in_decades": 1.2, "in_HSE06": {"coupling_eV_per_u½Å": 0.028, "coupling_taken_at": "H_i–O_i(-1)", "Sommerfeld_factor_at_300_K": 1.0, "coefficient_at_300_K_cm³_per_s": 1.4e-13, "cross_section_cm²": {"150 K": 5.7e-21, "450 K": 1.6e-20}, "its_activation_energy_near_300_K_eV": 0.03}}, "hole_capture": {"reaction": "H_i–O_i(-1) + h⁺ → H_i–O_i(0)", "centre": "attractive", "energy_released_eV": {"HSE06": 0.72, "DD-r²SCAN": 0.82, "HISS": 0.91, "r²SCAN": 0.38}, "barrier_rests_on_an_extended_curve_in": "HSE06, DD-r²SCAN and r²SCAN", "barrier_on_the_curves_eV": {"HSE06": 0.03, "DD-r²SCAN": 0.08, "HISS": 0.07, "r²SCAN": 0.0}, "Marcus's_barrier_eV": {"HSE06": 0.01, "DD-r²SCAN": 0.02, "HISS": 0.01, "r²SCAN": 0.0}, "emitted_light_eV": {"HSE06": 0.22, "DD-r²SCAN": 0.33, "HISS": 0.3}, "absorbed_light_that_frees_the_carrier_eV": {"HSE06": 1.42, "DD-r²SCAN": 1.53, "HISS": 1.76, "r²SCAN": 0.93}, "doubts_on_the_cross_section": "An attractive centre often captures much faster through its hydrogen-like states.", "direct_multiphonon_cross_section_at_300_K_cm²": {"HSE06": 9.2e-15, "DD-r²SCAN": 5.6e-15, "HISS": 7.1e-15, "r²SCAN": 1.3e-14}, "its_range_among_the_hybrids_in_decades": 0.2, "in_HSE06": {"coupling_eV_per_u½Å": 0.022, "coupling_taken_at": "H_i–O_i(0)", "Sommerfeld_factor_at_300_K": 13.0, "coefficient_at_300_K_cm³_per_s": 8.4e-08, "cross_section_cm²": {"150 K": 1.8e-14, "450 K": 6.3e-15}, "its_activation_energy_near_300_K_eV": -0.02}}, "agreement_between_methods": {"the_level_lies": {"in the gap's lower half": "HSE06, DD-r²SCAN, HISS and r²SCAN"}, "the_lower_barrier_on_the_curves_is": {"the hole's": "HSE06, DD-r²SCAN, HISS and r²SCAN"}, "the_electron's_capture_is": {"inverted": "HSE06, DD-r²SCAN, HISS and r²SCAN"}, "the_hole's_capture_is": {"inverted": "HSE06, DD-r²SCAN, HISS and r²SCAN"}, "range_of_λ_among_the_hybrids_as_percent_of_its_mean": 20}, "atoms_in_HSE06": {"orbital_that_takes_the_carrier": "By Löwdin's projections at x = 0.5 and one k-point, which can make like atoms differ, it has 27% on H1 (mostly s) and 15% on C4 (mostly p), and 5% on the half of the atoms that is furthest from the defect.", "bonds_and_near_distances_that_change_most_Å_from_0_to_-1": ["Si1–H1 1.651 → 1.515", "Si1–C4 1.946 → 1.904", "Si2–C6 1.867 → 1.907", "Si3–C7 1.868 → 1.906", "C4–Si5 1.921 → 1.888", "Si1–O1 1.606 → 1.633"], "columns": "atom | place at x = 0, in Å from the defect's middle | move to x = 1, in Å | moments at x = 0 and 1, in μB | Bader charges likewise", "nearest_atoms": ["O1 | 1.33 0.76 -0.38 | -0.01 -0.01 -0.02 | 0.02 0.00 | -1.48 -1.47", "H1 | -1.33 -0.76 0.38 | -0.02 -0.01 -0.25 | 0.19 0.00 | -0.30 -0.78", "C1 | 2.22 1.28 -1.32 | -0.01 -0.01 -0.01 | 0.01 0.00 | -1.57 -1.58", "Si1 | -0.07 -0.04 -0.40 | -0.04 -0.02 0.05 | 0.11 0.00 | 2.95 3.02", "C2 | -1.23 -2.51 1.35 | 0.00 -0.02 0.01 | 0.04 0.00 | -2.80 -2.83", "C3 | -2.79 0.19 1.35 | -0.01 0.01 0.01 | 0.04 0.00 | -2.80 -2.83", "Si2 | -2.81 0.19 -0.57 | 0.05 -0.03 0.02 | 0.04 0.00 | 2.85 2.86", "Si3 | -1.24 -2.53 -0.57 | 0.00 0.06 0.02 | 0.04 0.00 | 2.85 2.86", "C4 | 0.19 0.11 1.52 | 0.02 0.01 0.00 | 0.13 0.00 | -2.70 -2.84", "C5 | -2.77 -1.60 -1.21 | -0.03 -0.02 -0.03 | 0.03 0.00 | -2.84 -2.85", "Si4 | -2.77 -1.60 1.98 | 0.01 0.01 -0.02 | 0.01 0.00 | 2.86 2.85", "Si5 | 1.83 1.06 1.85 | -0.01 -0.01 0.01 | 0.02 0.00 | 2.84 2.85", "Si6 | 3.58 0.23 -0.60 | -0.01 0.00 0.00 | 0.00 0.00 | 2.87 2.87", "Si7 | 1.98 2.99 -0.60 | -0.01 -0.01 0.00 | 0.00 0.00 | 2.87 2.87", "C6 | -4.31 1.10 -1.21 | 0.02 -0.01 0.01 | 0.01 0.00 | -2.87 -2.87", "C7 | -1.21 -4.28 -1.21 | 0.00 0.02 0.01 | 0.01 0.00 | -2.87 -2.87"]}, "curves_in_HSE06": {"columns": "x | Q in u½Å | the cell's energy in eV above its own minimum, of H_i–O_i(0) | of H_i–O_i(-1). Brackets mark a point that the curve leaves out, as one charge's electrons are changing their state there or before it, and a dash one that wasn't obtained.", "points": ["-2.53 | -1.96 | 2.549 | (5.457)", "-1.80 | -1.40 | 1.378 | 3.954", "-1.17 | -0.91 | 0.595 | 2.590", "-0.57 | -0.44 | 0.143 | 1.445", "0.00 | 0.00 | 0.000 | 0.610", "0.25 | 0.19 | 0.027 | 0.347", "0.50 | 0.39 | 0.107 | 0.155", "0.75 | 0.58 | 0.238 | 0.039", "1.00 | 0.78 | 0.416 | 0.000", "1.47 | 1.14 | (0.803) | 0.139", "1.99 | 1.54 | – | 0.591", "2.53 | 1.97 | – | 1.382", "3.14 | 2.44 | – | 2.575"]}, "host_crystal": {"primitive_cell_Å": ["3.0779 0.0000 0.0000", "-1.5390 2.6655 0.0000", "0.0000 0.0000 10.0772"], "supercell_matrix": [[0, 4, 0], [2, -1, -1], [-5, -2, 0]], "nearest_image_Å": 12.3, "means_over_directions_in_r²SCAN": {"optical_permittivity": 6.64, "static_permittivity": 10.0, "mean_longitudinal_optical_phonon_meV": 121}, "masses_of_one_band_and_valley_in_HSE06": {"electron": {"density_of_states": 0.35, "harmonic_mean": 0.34}, "hole": {"density_of_states": 1.6, "harmonic_mean": 0.68}}}, "notes_on_the_results": {"notes_with_values_in_HSE06_unless_they_name_another_method": ["This H_i–O_i(0) lies 0.88 eV above the lowest that was found at that charge, and so is metastable. The level between the two charges' lowest states is at 1.60 eV from the valence band's edge.", "H_i–O_i(0) is never the lowest charge (a negative U), by at least 0.82 eV: +1 and -1 are equal at 2.42 eV from the valence band's edge."]}, "run_times": ["HSE06 relaxation and search for lower electronic states in our DFT code, 4 runs (162 atoms): 31 to 37 s each on one H100.", "HSE06 in our DFT code: both charges' relaxations, the points of both curves, and the searches for lower electronic states (162 atoms): 193 s on one H100.", "HSE06 relaxation of the perfect supercell, and band edges in the primitive cell, in our DFT code (160 atoms): 17 s on one H200.", "HSE06 electron–phonon couplings with the band edges in our DFT code (162 atoms): 153 s on one H100.", "DD-r²SCAN in our DFT code: both charges' relaxations, the points of both curves, and the searches for lower electronic states (162 atoms): 273 s on one H100.", "DD-r²SCAN relaxation of the perfect supercell, and band edges in the primitive cell, in our DFT code (160 atoms): 22 s on one H200.", "HISS in our DFT code: both charges' relaxations, the points of both curves, and the searches for lower electronic states (162 atoms): 242 s on one H100.", "HISS relaxation of the perfect supercell, and band edges in the primitive cell, in our DFT code (160 atoms): 24 s on one H200.", "r²SCAN in our DFT code: both charges' relaxations, the points of both curves, and the searches for lower electronic states (162 atoms): 1,254 s on 32 vCPUs (AMD EPYC 9755).", "r²SCAN relaxation of the perfect supercell, and band edges in the primitive cell, in our DFT code (160 atoms): 27 s on 32 vCPUs (AMD EPYC)."]}